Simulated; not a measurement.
{"formula": "RhSbAs", "space_group": "P2_1/c", "property": "point defect", "of": {"defect": "As vacancy"}, "method": {"name": "DD-RSH-CAM supercell at one k-point, with the atoms held where r²SCAN left them after a search in PBEsol, and corrected for its size", "program": "VASP 6.6.1, with our DFT code for the band gap and the permittivities, and pydefect 0.10.1 for the correction"}, "notes": ["Charges from +3 to −1 were calculated, in a supercell of 72 atoms whose images lie 11.7 Å apart. There, at one mean-value k-point, away from Γ, VASP relaxed eight defect structures with PBEsol, and then, with r²SCAN, the best at each charge that the defect held. A relaxation stops, often at its first step in the second functional, once it is predicted to gain under 4 meV more in the first or 8 meV in the second, and that gain is counted. One that runs out of steps may have up to 50 meV left. The size correction (after Kumagai and Oba) uses a static permittivity of 29 to 31 by axis, from our DFT code's perturbation theory with r²SCAN. That functional gives this crystal a direct gap of only 0.50 eV, so the permittivity is a rough one, from a coarse k-mesh that avoids the points of high symmetry.", "This method can miss carriers that trap themselves on low-spin Co in its oxides, so it may miss one on Rh here, and a shallow level may in truth be deep.", "A shallow level's depth isn't the hybrid's own, since the model takes its mass and permittivity from the study in r²SCAN."], "caution": "Some of these results are doubtful; see the notes after them.", "structure": {"cell": {"a": 6.384, "b": 6.352, "c": 6.433, "beta": 114.83}, "sites": [["Rh", "4e", 0.2152, 0.008, 0.2062], ["Sb", "4e", 0.3445, 0.6285, 0.134], ["As", "4e", 0.1524, 0.1368, 0.8252]], "relaxed_in": "r²SCAN", "starting_structure": "a calculated one from the Materials Project"}, "values": {"host_band_gap_eV": 0.37, "stable_charges": [0, -1], "transition_levels": [{"charges": "0/-1", "above_valence_band_eV": 0.0, "below_conduction_band_eV": 0.37, "kind": "shallow acceptor"}]}, "ground_state": {"method": "r²SCAN", "program": "our DFT code", "energy_above_hull_meV_per_atom": 0, "magnetic_order": "none"}, "notes_on_the_results": {"notes": ["Those differ slightly, which adds to the error of any difference between the runs, and can by itself fail a check.", "VASP then ran DD-RSH-CAM on two of the defect's structures and on the perfect cell, with the atoms held. Those are the states that were stable in r²SCAN or might become so, and the hybrid hasn't tested any other charge. The valence-band top is the perfect cell's highest level, moved by r²SCAN's step from its k-point to the true top, and the gap of 0.4 eV is DD-RSH-CAM's by our DFT code. These values leave out spin–orbit coupling, which narrows the ground state's gap by 0.03 eV. DD-RSH-CAM's share of exact exchange falls from 100% at short range to 4% at long range, which is the inverse of the crystal's electronic permittivity, and is half way between at 0.4 Å. Where a band edge is made of d levels whose shell isn't full, DD-RSH-CAM's gap can be far too wide: by 1 to 3 eV in the monoxides from MnO to NiO (Liu et al., 2020, J. Phys.: Condens. Matter 32, 015502). In our tests it is 0.7 eV too wide in TiO₂, whose shell is empty, and in LiCoO₂, whose cobalt has no moment, it is 6.5 eV where HSE06 gives 4.2.", "As the Fermi level rises through the gap, the defect's charge goes from 0 to −1. (0/−1) is shallow: no deeper state of its hole was found, and a hydrogen-like model with a calculated band mass of 0.43 free-electron masses binds it by under 0.01 eV. No positive state was found to be stable in the gap.", "Counting from the valence-band top, the study from r²SCAN's energies, in HSE06's gap of 0.6 eV, has (0/−1) shallow, under 0.01 eV from the valence-band top by a hydrogen-like model.", "At a charge of −1, its 3 nearest Rh (at first 2.46 Å away) move about 0.15 Å outwards, and its nearest Sb (at first 2.67 Å away) moves about 0.3 Å inwards.", "In DD-RSH-CAM some of the charge is in a band at a charge of 0, so that state is left out.", "These further numbers aren't settled. A state at a charge of 0 isn't counted, since some of the charge is in a band. If it is counted, then by DD-RSH-CAM's own states, at 0 and −1, (0/−1) lies 0.06 eV above the valence-band top. The energy of so spread a hole depends on the cell. At its one k-point, the perfect crystal's highest filled level lies 0.14 eV below the valence-band top, and the hole gains up to 0.07 eV by exchange with itself.", "The remaining notes are on the crystal's structure and ground state.", "In r²SCAN, a gap as narrow as this crystal's is often half the real one, or less."], "on_the_method": {"known_error": "This sort of defect wasn't checked systematically, but donors' levels deeper than 0.1 eV were 0.4 eV from measured ones on average, and anion vacancies' 0.2 eV."}}, "run_times": {"this_property": ["Our DFT code, r²SCAN DFPT permittivity and Born charges with their ground state (12 atoms, 180 k-points, 810-point k-mesh for the density and further k-points of its own for the field's response): 2.5 min on 16 vCPUs (AMD EPYC).", "Our DFT code, RPA@r²SCAN dielectric matrix at one q-point with its ground state (12 atoms, 4 k-points, 988 empty bands, 150 eV screening cutoff): 38 s on 16 vCPUs (AMD EPYC).", "Our DFT code, DD-RSH-CAM single point (12 atoms, 72 k-points): 3.0 min on 16 vCPUs (AMD EPYC).", "Our DFT code, DD-RSH-CAM's screened stand-in single point with band energies (12 atoms, 72 k-points, bands at 8 k-points): 5.2 min on 16 vCPUs (AMD EPYC).", "Our DFT code, r²SCAN single point (12 atoms, 40 k-points): 6 s on 4 vCPUs (AMD EPYC 9R45).", "Our DFT code, HSE06 single point with band energies (12 atoms, 72 k-points, bands at 8 k-points): 3.7 min on 16 vCPUs (AMD EPYC).", "Our DFT code, r²SCAN single point with band energies (12 atoms, 90 k-points, bands at 4 k-points): 15 s on 4 vCPUs (AMD EPYC).", "Our DFT code, r²SCAN DFPT permittivity and Born charges with their ground state (12 atoms, 36 k-points): 2.7 min on 16 vCPUs (AMD EPYC).", "Our DFT code, r²SCAN DFPT Γ-point phonons with their ground state (12 atoms, 36 k-points): 12 min on 16 vCPUs (AMD EPYC).", "pydefect, finite-size charge corrections, 8 runs: 2 to 3 s each on 4 vCPUs, summing to 17 s.", "Its runs, timed or not, include those on the perfect crystal, and the semilocal search for the defect's structures."]}}